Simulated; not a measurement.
{"formula": "BaPdZn3", "space_group": "Cmcm", "property": "electric field gradients and quadrupole couplings", "method": {"name": "r²SCAN", "program": "our DFT code", "known_error": "In our tests on 74 crystals, 83 quadrupole couplings of various elements lay typically 10% from the measured ones, and within 25% four times in five, though small ones can be far off."}, "notes": ["The gradients are for atoms at rest. Vzz is the tensor's principal value of largest size. A coupling is the size of eQVzz/h, for the isotope's tabulated quadrupole moment Q (Stone, IAEA, INDC(NDS)-0833, 2021). A site's number counts its element's sites in the structure's order.", "The gradient at Pd is what is left of large parts that cancel. In our repeats of gradients over 0.3 × 10²¹ V/m² that passed our other checks, our DFT code's and VASP's sizes differed by over a quarter at 3 of 36 sites of Pd and 12 of 55 of Pt."], "caution": "Some of these results are doubtful; see the notes after them.", "structure": {"cell": {"a": 6.484, "b": 11.74, "c": 5.527}, "sites": [["Ba", "4c", 0, 0.3893, 0.25], ["Pd", "4a", 0, 0, 0], ["Zn", "4c", 0, 0.8027, 0.25], ["Zn", "8g", 0.2121, 0.1414, 0.25]], "relaxed_in": "r²SCAN", "starting_structure": "a calculated one from the Alexandria database"}, "values": {"sites": {"Ba": {"Vzz_1e21_V_per_m2": -11.6, "asymmetry": 0.18, "isotope": "137Ba", "quadrupole_coupling_size_MHz": 66.1, "highest_NQR_line_MHz": 33.2}, "Pd": {"Vzz_1e21_V_per_m2": -8.99, "asymmetry": 0.33, "isotope": "105Pd", "quadrupole_coupling_size_MHz": 144, "highest_NQR_line_MHz": 42.2}, "Zn1": {"Vzz_1e21_V_per_m2": -4.61, "asymmetry": 0.28, "Vzz_axis": "along b", "isotope": "67Zn", "quadrupole_coupling_size_MHz": 13.6, "highest_NQR_line_MHz": 4.02}, "Zn2": {"Vzz_1e21_V_per_m2": -7.1, "asymmetry": 0.66, "Vzz_axis": "towards a neighbouring Zn", "isotope": "67Zn", "quadrupole_coupling_size_MHz": 21.0, "highest_NQR_line_MHz": 5.86}}}, "ground_state": {"method": "r²SCAN", "program": "our DFT code", "energy_above_hull_meV_per_atom": 82, "magnetic_order": "none"}, "notes_on_the_results": {"notes": ["At Ba and Pd, a coarser mesh of k-points may change the gradient by up to a quarter, or by 0.04 × 10²¹ V/m² where it is small."]}, "run_times": {"this_property": ["Our DFT code, r²SCAN single point with electric field gradients, 2 runs (10 atoms): 17 s (864 k-points) and 27 s (1,920 k-points) on 16 vCPUs (AMD EPYC)."]}}